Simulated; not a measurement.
{"step": "SiBr3N(CH3)2* → N(CH3)2* + SiBr3*", "face": "C54-TiSi₂(131)", "about": "Part of a network of reactions for the thermal atomic layer deposition of TiSi2 on itself. The slab was cut from the crystal at rev-vdW-DF2's lattice (a = 4.805, b = 8.267, c = 8.541 Å), and is 7.5 Å thick, with its lowest 50% of atoms held and Si and Ti outermost. In rev-vdW-DF2 its surface energy is 10% above that of the lowest face that was tried, (111), at chemical potentials midway between those of the film's equilibria with its two neighbouring solids. In rev-vdW-DF2's tests of this slab with Cl, CO and an adatom, a finer k-mesh than the energies' moved an energy of adsorption by up to 0.01 eV (0.8%), a wider cell (where the site was the same) by 0.008 eV (0.5%), and more held layers by 0.01 eV (0.7%), where the percentages are of those energies' mean size. By rev-vdW-DF2's static energies this ending would take up more Si even at the film's Si-poor limit, so a lone fragment here binds to a face that would probably be partly covered. The film is taken to be this form of the crystal, though it may grow in another, or be amorphous.", "method": "Plane-wave PAW DFT in our DFT code. rev-vdW-DF2 made the structures and vibrations, from starts that learned potentials proposed, and r²SCAN+rVV10, optB88-vdW and RPBE are single points on those structures. optB88-vdW is close kin to rev-vdW-DF2, so their agreement shows little, and RPBE has no dispersion, so it binds large fragments too weakly. A star marks what is adsorbed. Each fragment is alone in its cell on a clean face, where a film that grows is crowded and rough. Energies are electronic, with no zero-point energy unless they say so. The slab is Ti24Si48, with its lowest 36 atoms held, in a cell of 1.11 nm² by 27.5 Å, with a dipole correction. Its k-mesh is 2×2 shifted for structures and 3×3 shifted for energies, which are extrapolated from a Gaussian smearing of 0.2 eV. Each energy had a search for lower electronic states. rev-vdW-DF2's also tested for a magnet, and the other methods have spin only where it found one. Wavenumbers are with the slab held still, so by the reduced mass the stretch of a bond to one of its atoms is too low, by up to about half where that atom is much the lighter. Reactants and products are each at their lowest found, and apart, from runs that aren't among those timed here. For a metal complex that any cycle doses, a whole silane, H2, O2, O3 and N2O, that is only among the forms in which it lands from the gas. Free molecules and solids were relaxed in rev-vdW-DF2 too, in cells and meshes of their own, and each method has one cutoff for them and the slab. Atoms count as bonded within 1.22 times the sum of their covalent radii plus 0.1 Å, and hollows of different stacking aren't told apart.", "search": "The learned potential PET-MAD began 36 scans and 80 guesses with the bonds half made, and refined the lowest. Another learned potential climbed from 32 copies of the lowest tops. DFT tried 3 of the lowest paths, and a lower one may exist. Moves between sites and conformers are taken to be faster than the step. One calculator jumped between all these structures, which is the likely cause of any warning on its trajectory's energy.", "known_errors": ["Against 15 barriers of small molecules on Ru, Rh, Ir and NiAl, derived from measurements (three are those of functionals that match molecular beams, one of them RPBE), the mean absolute error was 0.41 eV (46% of the mean size) in rev-vdW-DF2, 0.50 (55%) in r²SCAN+rVV10, 0.35 (39%) in optB88-vdW and 0.16 (18%) in RPBE. On average rev-vdW-DF2 put the 7 from the gas 0.56 eV (77%) too low, the 5 splittings on the surface 0.29 eV (31%) too low and the 3 recombinations 0.28 eV (22%) too high. In rev-vdW-DF2, 29 differences between them of over 0.2 eV (0.87 on average) were 58% off, and 86% had the right sign. So rev-vdW-DF2 missed our pass mark (0.2 eV and 25%, with differences under 50% off and 85% right in sign). RPBE met it. Trends between faces are barely tested. No measured case had a halogen, a precursor or a large ligand, or was on Mo or a silicide.", "A random 162 steps were searched again on PET-MAD alone, about three times as hard and from another seed. In rev-vdW-DF2 its top was over 0.1 eV lower (about 14% of a typical barrier) in 24, and that much higher in 11. Only 10 of the lower ones were converged saddles that lead to the products, and those were at most 0.5 eV lower.", "As a test of the program alone, VASP made r²SCAN+rVV10 single points on the same structures for 1099 steps of smaller fragments without spin. Its barriers differed from our DFT code's by a mean 0.004 eV (0.6% of their mean size), and by at most 0.03."], "outcome": "On the lowest proposed path DFT couldn't converge this step's saddle, so the barrier is only an estimate, which may be too high or too low. The top is no stationary point: DFT relaxed it with its reacting coordinates held where PET-MAD's path was highest, and with springs on any other bond within the adsorbate that was about to part. Its distances from the slab were held too, as a first relaxation slid away from that point or was otherwise unsound. ", "reaction_energy_eV": {"rev-vdW-DF2": -1.74, "r²SCAN+rVV10": -1.57, "optB88-vdW": -1.67, "RPBE": -1.52, "range": "0.22 eV, 14% of their mean size (0.17 eV without RPBE)", "signs": "agree"}, "in_rev-vdW-DF2": {"apart": {"SiBr3N(CH3)2*": "Br to 1 Ti (×2)", "SiBr3*": "Br to 1 Ti (×2); Si to 1 Si and 2 Ti", "N(CH3)2*": "N to 1 Ti"}, "at_the_top": {"bonds_to_the_slab_Å": {"N5–Ti(s)": [2.02], "Si10–Si(s)": [2.73], "Si10–Ti(s)": [2.9], "Br11–Ti(s)": [2.57], "Br12–Ti(s)": [2.8]}, "own_bonds_Å": {"C1–N5": 1.45, "N5–C6": 1.45, "Si10–Br11": 2.47, "Si10–Br12": 2.46, "Si10–Br13": 2.32}, "bader_charge_e": -1.06, "bader_charges_e": {"C1": 0.32, "N5": -1.07, "C6": 0.32, "Si10": 1.03, "Br11": -0.55, "Br12": -0.55, "Br13": -0.6}, "work_function_eV": {"clean": 4.38, "with_it": 4.69}, "d_band_centre_of_the_bonded_atoms_when_clean_eV": 1.04, "largest_move_of_a_slab_atom_Å": 0.36, "wavenumbers_cm-1": "33i 26 39 50 61 64 84 86 89 101 114 135 142 199 231 237 241 263 327 351 516 915 1011 1025 1075 1116 1190 1357 1384 1391 1411 1415 1436 2793 2797 2918 2921 2996 3001", "structure_Å": "C1 0.00 0.00 2.52; H2 0.65 0.89 2.38; H3 -0.12 -0.17 3.60; H4 -0.98 0.24 2.09; N5 0.60 -1.17 1.89; C6 1.77 -1.56 2.65; H7 1.52 -1.65 3.73; H8 2.58 -0.80 2.56; H9 2.17 -2.53 2.32; Si10 -1.68 -3.79 2.08; Br11 -3.68 -5.16 2.55; Br12 0.20 -5.38 2.24; Br13 -1.60 -2.91 4.23; Ti(s) -0.17 -2.11 0.27; Si(s) -1.74 -4.16 -0.62; Ti(s) -3.87 -5.45 0.00; Ti(s) 0.72 -5.20 -0.51"}}, "notes": ["SiBr3N(CH3)2* is taken as it lands from the gas, with no full bond from its Si to the slab. A form with one may be much lower, and may be the one in which it lands on another face.", "Past the top further bonds part, to give N(CH3)2* + SiBr* + 2 Br*, so the path doesn't end at the equation's products, and any backward rate follows only from detailed balance.", "In rev-vdW-DF2, optB88-vdW the top lies below the reactants or the products, so the barrier is at least the rise to the higher of those."], "run_times": ["a search for a fragment's poses with the learned potential PET-MAD (85 atoms): 1,013 s on 16 vCPUs (AMD EPYC).", "a search for a step's saddles with the learned potential PET-MAD (85 atoms): 3,073 s on 16 vCPUs (AMD EPYC).", "rev-vdW-DF2 search for a saddle and its ends in our DFT code, with the learned potential PET-MAD choosing the steps (85 atoms): 3,035 s on 16 vCPUs (AMD EPYC).", "rev-vdW-DF2 relaxation of a slab in our DFT code (72 atoms): 31 s on 16 vCPUs (AMD EPYC).", "rev-vdW-DF2 single point on a slab in our DFT code, with a search for lower electronic states, 3 runs (72 to 85 atoms): 82 to 1,055 s each on 16 vCPUs (AMD EPYC, Intel Xeon).", "r²SCAN+rVV10 single point on a slab in our DFT code, with a search for lower electronic states, 2 runs (72 to 85 atoms): 143 to 293 s each on 16 vCPUs (Intel Xeon).", "optB88-vdW single point on a slab in our DFT code, with a search for lower electronic states, 2 runs (72 to 85 atoms): 39 to 105 s each on 16 vCPUs (AMD EPYC, Intel Xeon).", "RPBE single point on a slab in our DFT code, with a search for lower electronic states, 2 runs (72 to 85 atoms): 40 to 48 s each on 16 vCPUs (AMD EPYC).", "searches for saddles and their ends with a learned potential, and not DFT (85 atoms): 23 s on one shared H100.", "rev-vdW-DF2 relaxation of a held top in our DFT code, with the learned potential PET-MAD choosing the steps (85 atoms): 63 s on 16 vCPUs (AMD EPYC).", "rev-vdW-DF2 force constants of an adsorbate by finite differences in our DFT code, 3 runs (85 atoms): 292 to 553 s each on 16 vCPUs (AMD EPYC, Intel Xeon)."]}